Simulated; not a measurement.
{"formula": "Ni2FeGeO6", "space_group": "P1", "property": "altermagnetism and spin splitting", "method": {"name": "r²SCAN+U (U = 2.4 eV on Ni and 2.5 eV on Fe)", "program": "dft", "known_error": "Its classing of a given order agreed with a second analysis for all 137 antiferromagnets in our tests, so it is as sure as the calculated order and structure."}, "notes": ["The remaining notes are on the crystal's structure and ground state.", "In our tests on oxides, the gap in r²SCAN with a U missed measured ones by 0.5 eV on average, and was about as often too wide as too narrow.", "r²SCAN+U can choose the wrong magnetic order, or give one to a crystal that really has none."], "values": {"is_altermagnet": false, "largest_spin_moment_within_a_sphere_μB": 3.91}, "structure": {"cell": {"a": 4.903, "b": 4.94, "c": 5.297, "alpha": 62.76, "beta": 89.77, "gamma": 61.31}, "sites": [["Ni", "1a", 0, 0, 0], ["Ni", "1a", 0.4908, 0.0209, 0.4693], ["Fe", "1a", 0.2074, 0.5914, 0.6063], ["Ge", "1a", 0.6923, 0.6103, 0.0765], ["O", "1a", 0.0664, 0.1421, 0.2629], ["O", "1a", 0.2937, 0.1032, 0.7978], ["O", "1a", 0.4214, 0.5109, 0.2845], ["O", "1a", 0.5954, 0.512, 0.7916], ["O", "1a", 0.798, 0.797, 0.2692], ["O", "1a", 0.9008, 0.8094, 0.7978]], "relaxed_in": "r²SCAN+U (U = 2.4 eV on Ni and 2.5 eV on Fe)", "starting_structure": "a calculated one from the Alexandria database"}, "ground_state": {"method": "r²SCAN+U", "program": "dft", "energy_above_hull_meV_per_atom": 69, "magnetic_order": "antiferromagnetic"}, "notes_on_the_results": {"notes": ["In the calculated order, spins are parallel out to 2.89 Å, and opposed in all of the Fe–Ni2 pairs at 2.92 Å and in none at 2.97 Å. An element's sites are numbered as they come in the structure. The real crystal's pattern can be another.", "It isn't an altermagnet, since a translation takes one spin's atoms to the other's, which makes the two spins' bands the same at every k-point. None of the orders that were searched is one."]}}